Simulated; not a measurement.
{"property": "XPS core-level shifts at a defect", "host": "rutile SnO₂", "formula": "SnO2", "space_group": "P4_2/mnm", "defect": "Al on a site of Sn next to Sb on a site of Sn", "symbol": "Al_Sn–Sb_Sn(0)", "charge": 0, "series": ["Core-level shifts of Al in rutile SnO₂", "Core-level shifts of Sb in rutile SnO₂", "Core-level shifts of the host's atoms around a guest on a site of Sn next to Sb on a site of Sn in rutile SnO₂"], "method": "Every value is calculated by DFT, and not measured, in the plane-wave PAW program VASP 6.6.1. The cell has 120 sites, on a lattice from r²SCAN in our DFT code, with one mean-value k-point, a cutoff of 410 eV and the PAW files Al_GW, O, Sb_d_GW and Sn_d. The start is the lowest state of this charge in an earlier search of many sites, shapes and spins, in r²SCAN and HSE06. Its relaxation is in the meta-GGA r²SCAN, as a closed shell. That state's bonds, charges and core levels are used to choose at most three atoms, within 5.5 Å of the defect. On that structure, r²SCAN, the screened hybrid HSE06 and the GGA PBEsol give each one's binding energy as the difference of two total energies (ΔSCF), without and with a whole core hole. Its electron leaves the cell, the valence electrons relax, and the atoms and the other core electrons are held. The hole has no spin, and there is no spin–orbit coupling. Such an energy holds a constant of the PAW file, so only its shift is given, from a reference in the same supercell. Our own code aligns each cell with the perfect one by its far atoms' core levels, and takes out the potential of a charged defect's images, as Kumagai and Oba's point charges (Phys. Rev. B 89, 195205) in the crystal's calculated static permittivity. Bader charges are from critic2, with the smooth valence density summed in the whole density's basins, so they can differ from all-electron ones. The warm-ups start from neutral atoms' density, which in a charged cell draws a harmless warning from VASP's mixer (BRMIX).", "definitions": "A positive shift is to a higher binding energy. It's that between two peaks of one sample, with one Fermi level, in the limit of few defects. A defect that moves the Fermi level also moves all the peaks together, which isn't counted. A charged defect's own potential is counted, with no screening by free carriers or by a nearby defect of the other sign. The initial-state part is from the Kohn–Sham core level in the ground state, and the screening part is the rest, which is negative where the electrons screen the hole better than at the reference. The final state is the one that an SCF with a closed shell reached, and there are no satellites, widths or intensities. Few atoms lie beside a dilute defect, so a shift doesn't show that its peak could be seen. A small v is a vacancy.", "lab_check": "This method missed its lab check, whose mark was a mean miss of 25%. On 36 shifts of a host's atom with one or two known bonds changed, r²SCAN's mean miss was 0.63 eV, or 56% of the measured shifts' mean size (59% in HSE06 and 52% in PBEsol). Of the 34 that were measured at 0.3 eV or more, it gave 33 the right sign and 1 almost no shift, but it gave the smaller shift of Si–H in silicon the wrong sign. All are lines of O, C, Si, Ge or As, so no metal's line was checked, and none was measured at a lone defect in a bulk crystal. They are of the same bond at a surface, at an interface or in a film, where its strain, screening and charge differ. Our shift was too large in 13 of the 14 where our defect was charged (mostly O–H), and too small in 15 of the 22 where it was neutral. On 6 shifts between two forms of a guest, mostly in heavily doped or implanted samples, r²SCAN's mean miss was 2.55 eV (89%), with every sign right. Most of that miss is from two shifts in SiO₂ between forms of opposite charge, which it made about 2.5 times too large.", "known_error": "In our tests in r²SCAN, a cell about twice as large moved 35 shifts at 16 charged defects by a mean 0.02 eV (1.5% of their mean size) and at most 0.08, and 12 shifts at 6 neutral ones by a mean 0.04 eV (6%) and at most 0.15, at a deep defect in silicon. A cutoff of 600 eV with harder PAW files for the light elements moved 20 shifts by a mean 0.01 eV (0.7%). Like atoms' core levels in the perfect cells differ by up to 0.04 eV, and mostly by under 0.01, so a shift of under 0.1 eV means little. Searching 61 defects again, with three times the random moves, found a lower state at 7 of their 183 stable charges (4%).", "notes": ["In our tests on a few gas molecules, the frozen core of this PAW file for Al put two Al 2p shifts a mean 0.15 eV (12%) off all-electron ΔSCF's in PySCF."], "lines": [{"line": "Al 2p", "atom": "Al1", "which": "the defect's own Al", "neighbours_in_r²SCAN": "6 O at 1.93 to 2.02 Å", "Bader_charge_in_r²SCAN_e": 2.53, "against": "the line of Al_Sn(-1) in the same crystal", "shift_eV": {"r²SCAN": 0.56, "HSE06": 0.57, "PBEsol": 0.53}, "agreement_between_methods": "The three methods agree on the sign. They span 0.04 eV, or 7% of their mean size.", "parts_in_r²SCAN_eV": {"initial_state": 0.56, "screening": 0.0}, "alignment_and_images_included_in_r²SCAN_eV": 0.28, "reference_sites_in_r²SCAN": [{"neighbours": "6 O at 1.95 to 1.97 Å", "Bader_charge_e": 2.53}]}, {"line": "Sb 3d", "atom": "Sb2", "which": "the defect's own Sb", "neighbours_in_r²SCAN": "6 O at 1.99 to 2.03 Å", "Bader_charge_in_r²SCAN_e": 3.03, "against": "the line of Sb_Sn(+1) in the same crystal", "shift_eV": {"r²SCAN": -0.43, "HSE06": -0.43, "PBEsol": -0.41}, "agreement_between_methods": "The three methods agree on the sign. They span 0.02 eV, or 5% of their mean size.", "parts_in_r²SCAN_eV": {"initial_state": -0.43, "screening": 0.0}, "alignment_and_images_included_in_r²SCAN_eV": -0.43, "reference_sites_in_r²SCAN": [{"neighbours": "6 O at 2.00 Å", "Bader_charge_e": 3.05}]}, {"line": "O 1s", "atom": "O7", "which": "the O whose bonds the defect changes most, or one of several such, which is on or near a site of its own, 2.0 Å from the nearest part of the defect", "neighbours_in_r²SCAN": "1 Sb at 1.99 Å, 1 Al at 2.02 Å and 1 Sn at 2.09 Å", "Bader_charge_in_r²SCAN_e": -1.34, "against": "the line of O in the perfect crystal", "shift_eV": {"r²SCAN": 0.08, "HSE06": 0.08, "PBEsol": 0.08}, "agreement_between_methods": "The three methods agree that it's within 0.1 eV of zero. They span 0.00 eV.", "parts_in_r²SCAN_eV": {"initial_state": 0.06, "screening": 0.02}, "alignment_and_images_included_in_r²SCAN_eV": -0.15, "reference_sites_in_r²SCAN": [{"neighbours": "3 Sn at 2.06 to 2.07 Å", "Bader_charge_e": -1.29}]}], "structure_in_r²SCAN": {"shape": "One Al lies on a 6-fold site of Sn, with 6 O at 1.93 to 2.02 Å. One Sb lies on a 6-fold site of Sn, with 6 O at 1.99 to 2.03 Å. Those two atoms are 3.15 Å apart.", "largest_force_eV_per_Å": 0.03, "triplet_above_the_closed_shell_at_this_structure_and_k_point_eV": 2.51, "nearest_and_most_shifted_atoms": {"columns": "atom, x, y and z (Å from the defect's middle), Bader charge (e), and initial-state shift (eV; Al 2p, O 1s, Sb 3d and Sn 3d) from its own site in the perfect crystal, or for one of the defect's own atoms from its reference", "rows": ["Al1 0.000 0.000 -1.577 +2.53 +0.56", "Sb2 0.000 0.000 1.577 +3.03 -0.43", "O3 0.888 -0.892 -3.038 -1.37 -0.52", "O4 -0.888 0.893 -3.038 -1.37 -0.52", "O5 -1.381 -1.381 -1.542 -1.36 -0.44", "O6 1.381 1.381 -1.542 -1.36 -0.44", "O7 0.879 -0.880 0.020 -1.34 +0.06", "O8 -0.879 0.881 0.020 -1.34 +0.06", "O9 1.412 1.408 1.650 -1.28 +0.46", "O10 -1.412 -1.408 1.649 -1.28 +0.46", "O11 -0.897 0.901 3.162 -1.28 +0.42", "O12 0.898 -0.901 3.163 -1.27 +0.42", "Sn13 0.000 0.000 -4.677 +2.56 -0.09", "Sn14 0.000 0.000 4.856 +2.56 +0.25", "O15 3.294 -1.454 1.649 -1.29 +0.02", "O16 -3.294 1.454 1.649 -1.29 +0.02"]}, "references": {"Al_Sn(-1)": "One Al lies on a 6-fold site of Sn, with 6 O at 1.95 to 1.97 Å.", "Sb_Sn(+1)": "One Sb lies on a 6-fold site of Sn, with 6 O at 2.00 Å."}, "primitive_cell_Å": ["0.0000 0.0000 3.2007", "4.7596 0.0000 0.0000", "0.0000 4.7596 0.0000"], "supercell_matrix": [[-2, 2, -1], [2, -1, -2], [-2, -2, 1]], "nearest_image_Å": 12.4}, "run_times": ["r²SCAN relaxation in VASP, with core levels and a triplet's single point, 3 runs (120 atoms): 513 to 1,060 s each on 16 vCPUs (AMD EPYC).", "r²SCAN relaxation of the perfect cell in VASP, with core levels (120 atoms): 275 s on 16 vCPUs (AMD EPYC).", "r²SCAN single point in VASP, and its Bader charges in critic2, 4 runs (120 atoms): 162 to 250 s each on 16 vCPUs (AMD EPYC, Intel Xeon).", "r²SCAN single points without a core hole and with each, in VASP, from a semilocal warm-up, 4 runs (120 atoms): 355 to 1,563 s each on 16 vCPUs (AMD EPYC).", "HSE06 single point without a core hole, in VASP, from a semilocal warm-up, 4 runs (120 atoms): 693 to 1,216 s each on 16 vCPUs (AMD EPYC, Intel Xeon).", "HSE06 single point with a core hole, in VASP, from a semilocal warm-up, 6 runs (120 atoms): 815 to 1,402 s each on 16 vCPUs (AMD EPYC).", "PBEsol single points without a core hole and with each, in VASP, from a semilocal warm-up, 4 runs (120 atoms): 276 to 820 s each on 16 vCPUs (AMD EPYC, Intel Xeon).", "PBEsol single point without a core hole, in VASP, from a semilocal warm-up (120 atoms): 95 s on 16 vCPUs (Intel Xeon)."]}